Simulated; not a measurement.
{"material": "amorphous WO₃", "defect": "interstitial Cu", "method": "These results are calculated by density functional theory, in the hybrid HSE06 unless a key names another functional. The film is modelled by 6 periodic cells, with no surface, which were chosen from 7 for a low energy and a wide gap. First the learned potential PET-MAD-S 1.6 quenched them from the melt at about 70 K/ps, with springs to keep hot anions from pairing. r²SCAN then aged each by keeping whichever of over 100 local disturbances lowered it, and r²SCAN+rVV10 relaxed it to zero stress. Plain r²SCAN then relaxed its atoms once more. Each site is a random hollow of a cell. The film only relaxes about the defect, and isn't melted or annealed with it, so an impurity that was there during growth may be bonded otherwise. The search can move the defect by a bond or more, and to another place at each charge. Our plane-wave PAW DFT code relaxed each charge at fixed volume and spin, first in r²SCAN (500 eV) from distorted starts and from the neighbouring charges' structures, and then in HSE06 (450 eV) from the best of those, at Γ. Spin–orbit coupling and zero-point motion are left out. Charged cells have Kumagai and Oba's correction, and vertical levels that of Gake et al., both in our own code, with the film's dielectric constants from perturbation theory in r²SCAN, at Γ in one to three of its cells.", "known_error": "In our tests, mostly on vacancies, H and main-group guests in oxides and nitrides, a site's thermodynamic level in HSE06 moved by 0.05 eV in VASP at the same structures (root mean square), by 0.2 in a cell four times as large, and by 0.2 with 60% more starts, which moved a mean of six sites by 0.1. Most hardly moved, and a few by 1 eV or more. Those starts moved HSE06's vertical levels by 0.4 eV, and formation energies in both HSE06 and r²SCAN by 0.2, apart from two sites in Si₃N₄. Where we compared them, HSE06's gaps of such cells lay from about 1.5 eV under measured ones (SiO₂ and AlN) to about 1 over (Nb₂O₅), so whether a level near an edge is in a real film's gap isn't settled.", "check_against_measurements": "In HSE06, eleven vertical levels in amorphous oxides were 0.9 eV from measured absorption, photoemission and detrapping energies (root mean square), which misses our bar of 0.6, though an absorption also has the attraction that these leave out. The error in a change was 1.2 eV, against 2.1 for predicting none. HSE06's thermodynamic levels in two silicate glasses failed against redox potentials in melts: under 80% of pairs were in order, and changes were worse than predicting none. A melt compensates each charge and these cells don't, and the errors follow the defect's charge, by about 1 eV for each unit.", "definitions": "A level is the Fermi level at which two relaxed charges are equal in energy, whatever barrier lies between them. A vertical level keeps the atoms of its first charge, and has no attraction between electron and hole. Each method's edges are its own highest filled and lowest empty levels of the same cell with nothing added. They can be tail states, and they and the film's own traps can lie on the miscoordinated atoms that a fast quench leaves. U is the level at which a charge gains an electron less that at which it loses one. It is given only at sites where every carrier is on or beside the defect, and the spin on the Cu changes in both steps with no bond between anions made or broken, so its mean needn't be the difference of the mean levels. A carrier counts as spread if under about half of it lies in a sphere of 15 atoms' volume. So small a cell can't hold a shallow, hydrogen-like state. A state with no unpaired electron is spin-restricted. Each method has its own state of each charge, which is the lowest that it found, except that one with a spread carrier has to be 0.7 eV lower to count, and one with a carrier trapped elsewhere 0.5 eV. Charges that weren't tried can be lower, as the film itself can trap further carriers. A bond is any contact within 0.45 Å of the covalent radii's sum that no third atom bridges at over 80°. Formation energies have the Fermi level at the method's own valence edge, and exchange atoms with fcc Cu. They leave out what the glass itself gained, where undoing the defect shows a gain. If the Cu held all the change, its formal valence would be the charge. An atom's spin or share is that in its Voronoi cell.", "charges_tried": ["+3", "+2", "+1", "0", "−1"], "site": "4 of 6", "place_angstrom": [6.72, 7.25, 8.05], "the_host_cells_atoms_by_number_of_bonds_in_r2scan": {"O": {"1": 19, "2": 57, "3": 5}, "W": {"4": 2, "5": 10, "6": 15}}, "structure_before_relaxing_made_from_the_r2scan_host": {"lattice_angstrom": [[11.431, 1.325, -2.055], [1.124, 13.928, 0.415], [-1.978, 0.511, 13.514]], "positions_angstrom": {"O1": [3.2, 6.25, 3.5], "O2": [7.05, 8.84, 0.23], "O3": [9.49, 2.51, 4.41], "O4": [0.54, 2.2, 6.27], "O5": [6.34, 2.39, -1.17], "O6": [10.69, 13.88, 4.27], "O7": [8.64, 14.05, 0.04], "O8": [5.62, 5.25, 11.25], "O9": [0.98, 9.41, 4.62], "O10": [8.27, 1.35, 2.01], "O11": [3.56, 6.27, 8.43], "O12": [8.55, 11.13, 5.32], "O13": [7.26, 13.14, 9.06], "O14": [10.4, 10.38, 7.37], "O15": [6.37, 2.67, 10.23], "O16": [5.33, 1.61, 7.97], "O17": [4.33, 9.61, 0.04], "O18": [4.48, 1.86, 2.09], "O19": [3.82, 9.11, 11.07], "O20": [3.67, 11.25, 3.36], "O21": [5.76, 5.22, 2.84], "O22": [-1.03, 11.6, 11.12], "O23": [11.24, 13.14, 6.63], "O24": [1.69, 2.3, 2.77], "O25": [0.17, 7.89, 0.88], "O26": [0.58, 6.69, 4.61], "O27": [1.44, 10.35, 10.63], "O28": [2.45, 7.39, 6.14], "O29": [1.41, 13.64, 7.34], "O30": [6.01, 12.01, 4.44], "O31": [4.66, 12.46, 0.79], "O32": [6.53, 11.62, 7.15], "O33": [4.87, 10.56, 9.06], "O34": [4.22, 13.76, 3.25], "O35": [3.7, 3.9, 9.62], "O36": [6.01, 10.63, 2.2], "O37": [5.68, 4.47, 7.84], "O38": [2.9, 1.15, 5.2], "O39": [2.17, 9.23, 2.4], "O40": [11.5, 11.4, 4.9], "O41": [1.48, 4.35, 5.12], "O42": [3.83, 5.21, 6.0], "O43": [-1.5, 8.32, 5.34], "O44": [10.07, 16.51, 0.05], "O45": [10.23, 1.67, 7.07], "O46": [4.93, 12.65, 12.96], "O47": [3.14, -0.08, 7.71], "O48": [6.78, 2.59, 3.75], "O49": [1.82, 11.63, 5.4], "O50": [3.94, 4.29, 1.57], "O51": [3.28, 2.9, 7.21], "O52": [2.55, 8.77, 8.72], "O53": [7.66, 11.94, 13.48], "O54": [3.45, 11.89, 10.87], "O55": [3.1, 14.53, 11.92], "O56": [1.32, 12.4, 12.23], "O57": [5.68, 14.54, 10.8], "O58": [2.41, 15.31, 9.29], "O59": [2.36, 11.25, 8.11], "O60": [0.99, 11.76, 2.71], "O61": [1.59, 10.38, 0.25], "O62": [7.95, 1.19, 8.62], "O63": [6.45, 11.77, 10.97], "O64": [7.92, 1.33, 5.91], "O65": [0.25, 7.52, 7.42], "O66": [6.55, 3.11, 1.23], "O67": [6.94, -0.07, 11.0], "O68": [8.9, 12.85, 7.01], "O69": [6.73, 13.31, 2.24], "O70": [5.19, 7.74, 2.18], "O71": [1.44, 5.14, 7.63], "O72": [2.03, 8.49, -1.16], "O73": [3.29, 6.58, 13.56], "O74": [4.15, 3.15, 4.1], "O75": [2.82, 6.93, 0.98], "O76": [1.2, 6.7, 9.9], "O77": [-1.05, 4.84, 6.06], "O78": [6.34, 14.09, 6.29], "O79": [-0.59, 3.18, 8.2], "O80": [7.76, 10.2, 9.12], "O81": [8.13, 13.72, 4.56], "W82": [-0.1, 1.39, 7.91], "W83": [6.54, 11.37, 9.06], "W84": [9.46, 15.22, 4.28], "W85": [5.48, 3.41, 2.76], "W86": [1.13, 11.89, 7.05], "W87": [3.16, 12.92, 12.4], "W88": [1.75, 8.44, 0.72], "W89": [5.01, 3.72, 10.87], "W90": [3.12, 1.65, 3.37], "W91": [6.05, 0.86, 9.54], "W92": [7.59, 1.82, 0.3], "W93": [2.4, 5.95, 5.01], "W94": [10.13, 11.55, 6.18], "W95": [0.28, 10.89, 12.04], "W96": [0.15, 8.14, 5.63], "W97": [5.65, 9.17, 1.14], "W98": [1.84, 7.11, 8.4], "W99": [6.77, 12.91, 12.43], "W100": [3.19, 10.18, 9.94], "W101": [3.9, 1.12, 6.79], "W102": [1.99, 10.71, 3.57], "W103": [5.31, 12.41, 2.5], "W104": [9.91, 14.45, 7.63], "W105": [0.3, 4.03, 6.68], "W106": [4.0, 4.58, 7.75], "W107": [4.41, 6.02, 1.5], "W108": [7.2, 12.54, 5.62], "Cu109": [6.72, 7.25, 8.05]}}, "gap_in_hse06_ev": 3.85, "gap_in_r2scan_ev": 2.79, "levels": [{"charges": "+3/+2", "above_valence_edge_in_hse06_ev": 0.29, "below_conduction_edge_in_hse06_ev": 3.57, "above_valence_edge_in_r2scan_ev": -0.43, "notes_on_hse06": ["Here the spin changes on the atoms beside the Cu, and hardly on the Cu itself."]}, {"charges": "+2/+1", "above_valence_edge_in_hse06_ev": 2.44, "below_conduction_edge_in_hse06_ev": 1.42, "above_valence_edge_in_r2scan_ev": 1.57}, {"charges": "+1/0", "above_valence_edge_in_hse06_ev": 3.5, "below_conduction_edge_in_hse06_ev": 0.35, "above_valence_edge_in_r2scan_ev": 2.68, "notes_on_hse06": ["Here a carrier lies mainly on the film's atoms beyond the defect's first neighbours at charge 0, in a trap that the film has anyway or that the defect made."]}, {"charges": "0/−1", "above_valence_edge_in_hse06_ev": 3.43, "below_conduction_edge_in_hse06_ev": 0.42, "above_valence_edge_in_r2scan_ev": 2.93, "notes_on_hse06": ["Here a carrier lies mainly on the film's atoms beyond the defect's first neighbours at charge 0 and −1, in a trap that the film has anyway or that the defect made."]}, {"charges": "+1/−1", "above_valence_edge_in_hse06_ev": 3.47, "below_conduction_edge_in_hse06_ev": 0.39, "above_valence_edge_in_r2scan_ev": 2.8, "notes_on_hse06": ["Here a carrier lies mainly on the film's atoms beyond the defect's first neighbours at charge −1, in a trap that the film has anyway or that the defect made."]}], "vertical_levels": [{"from_charge": "+3", "to_charge": "+2", "above_valence_edge_in_hse06_ev": 2.03, "below_conduction_edge_in_hse06_ev": 1.82}, {"from_charge": "+2", "to_charge": "+1", "above_valence_edge_in_hse06_ev": 3.44, "below_conduction_edge_in_hse06_ev": 0.42}, {"from_charge": "+1", "to_charge": "+2", "above_valence_edge_in_hse06_ev": 1.36, "below_conduction_edge_in_hse06_ev": 2.49}], "states_in_hse06": [{"charge": "+3", "unpaired_electrons": 2, "carriers": "on or beside the defect", "lowest_of_the_charges_tried_at_fermi_levels": "below 0.29 eV", "formation_energy_in_r2scan_ev": -3.82, "correction_included_in_hse06_ev": 0.96, "bonds_of_the_added_Cu": "O at 1.90, O at 1.94, O at 2.03, O at 2.24 Å", "atoms_with_most_spin": [{"atom": "O73", "spin": 0.88, "from_the_added_atom_angstrom": 2.2, "bonds": "W at 1.92, Cu at 2.24 Å"}, {"atom": "Cu109", "spin": 0.82}, {"atom": "O50", "spin": 0.15, "from_the_added_atom_angstrom": 4.7, "bonds": "W at 1.70 Å"}], "other_minima": [{"uncorrected_energy_over_this_in_hse06_ev": -0.45, "unpaired_electrons": 2, "carriers": "some trapped elsewhere in the film"}, {"uncorrected_energy_over_this_in_hse06_ev": 0.8, "unpaired_electrons": 0}], "unpaired_electrons_tried_in_either_method": [0, 2], "starts": {"HSE06": 4, "r²SCAN": 19}, "largest_force_ev_per_angstrom": 0.022, "relaxed_positions_of_atoms_that_moved_over_0.15_angstrom": {"O1": [2.95, 6.02, 3.33], "O2": [6.89, 8.21, -0.01], "O5": [6.33, 2.6, -1.23], "O6": [10.81, 13.86, 4.18], "O7": [8.62, 14.23, -0.02], "O8": [5.17, 5.7, 11.33], "O13": [7.19, 13.28, 9.09], "O15": [6.25, 2.96, 10.2], "O17": [4.37, 9.44, 0.1], "O19": [3.93, 8.81, 10.95], "O20": [3.8, 11.08, 3.42], "O21": [5.28, 5.01, 2.75], "O24": [1.65, 2.04, 2.75], "O25": [-0.04, 8.11, 0.87], "O26": [0.45, 6.74, 4.54], "O27": [1.55, 10.21, 10.71], "O28": [2.3, 7.3, 6.07], "O30": [6.13, 11.89, 4.44], "O31": [4.75, 12.28, 0.81], "O34": [4.36, 13.6, 3.21], "O36": [6.14, 10.38, 2.09], "O37": [5.59, 4.54, 7.69], "O39": [2.03, 9.32, 2.39], "O41": [1.26, 4.38, 5.18], "O42": [3.66, 5.19, 5.89], "O44": [10.02, 16.71, 0.06], "O49": [1.96, 11.55, 5.54], "O50": [3.42, 4.41, 0.92], "O53": [7.78, 12.17, 13.46], "O54": [3.55, 11.65, 11.01], "O56": [1.41, 12.27, 12.25], "O57": [5.66, 14.74, 10.75], "O59": [2.41, 11.21, 8.28], "O60": [1.2, 11.92, 2.88], "O63": [6.5, 11.91, 10.99], "O67": [6.93, 0.16, 10.96], "O69": [6.83, 13.08, 2.22], "O70": [5.04, 7.62, 2.11], "O71": [1.26, 5.15, 7.68], "O74": [4.06, 2.99, 4.07], "O75": [2.61, 7.03, 1.0], "O77": [-1.24, 4.82, 6.18], "O79": [-0.7, 3.11, 8.28], "O80": [7.8, 10.38, 9.17], "W84": [9.6, 15.14, 4.24], "W85": [5.48, 3.19, 2.84], "W86": [1.22, 11.83, 7.16], "W88": [1.56, 8.58, 0.73], "W89": [4.92, 4.0, 10.87], "W90": [3.08, 1.44, 3.38], "W91": [6.02, 1.03, 9.51], "W93": [2.18, 5.9, 4.93], "W97": [5.68, 8.93, 1.09], "W99": [6.83, 13.06, 12.41], "W103": [5.43, 12.21, 2.51], "W105": [0.09, 4.03, 6.83], "W106": [3.92, 4.59, 7.62], "W107": [3.94, 5.88, 1.6], "Cu109": [4.69, 7.39, 12.18]}}, {"charge": "+2", "unpaired_electrons": 1, "carriers": "on or beside the defect", "lowest_of_the_charges_tried_at_fermi_levels": "above 0.29 eV and below 2.44 eV", "formation_energy_in_r2scan_ev": -4.24, "correction_included_in_hse06_ev": 0.58, "bonds_of_the_added_Cu": "O at 1.89, O at 1.91, O at 1.93 Å", "atoms_with_most_spin": [{"atom": "Cu109", "spin": 0.8}], "other_minima": [{"uncorrected_energy_over_this_in_hse06_ev": 0.12, "unpaired_electrons": 1}], "unpaired_electrons_tried_in_either_method": [1], "starts": {"HSE06": 3, "r²SCAN": 16}, "largest_force_ev_per_angstrom": 0.035, "relaxed_positions_of_atoms_that_moved_over_0.15_angstrom": {"O1": [3.11, 6.13, 3.4], "O2": [6.95, 8.14, 0.15], "O5": [6.22, 2.47, -1.24], "O8": [5.23, 5.58, 11.53], "O15": [6.25, 2.89, 10.25], "O17": [4.4, 9.37, 0.19], "O19": [3.87, 8.94, 11.0], "O20": [3.81, 11.05, 3.42], "O21": [5.53, 5.1, 2.85], "O24": [1.63, 2.0, 2.73], "O30": [6.11, 11.9, 4.46], "O31": [4.74, 12.27, 0.83], "O34": [4.33, 13.57, 3.25], "O36": [6.18, 10.41, 2.13], "O44": [9.89, 16.72, 0.0], "O50": [3.66, 4.22, 1.44], "O53": [7.75, 12.12, 13.46], "O54": [3.51, 11.75, 10.97], "O56": [1.39, 12.24, 12.3], "O60": [1.21, 11.84, 2.77], "O66": [6.39, 3.1, 1.19], "O67": [6.93, 0.12, 10.99], "O69": [6.81, 13.11, 2.24], "O70": [5.08, 7.67, 2.28], "O74": [4.02, 3.04, 4.04], "W85": [5.41, 3.27, 2.81], "W89": [4.93, 3.92, 10.95], "W90": [3.08, 1.44, 3.35], "W97": [5.72, 8.91, 1.2], "W103": [5.42, 12.21, 2.53], "W107": [4.2, 5.86, 1.57], "Cu109": [4.75, 7.11, 12.61]}}, {"charge": "+1", "unpaired_electrons": 0, "carriers": "on or beside the defect", "lowest_of_the_charges_tried_at_fermi_levels": "above 2.44 eV and below 3.47 eV", "formation_energy_in_r2scan_ev": -2.67, "correction_included_in_hse06_ev": 0.19, "bonds_of_the_added_Cu": "O at 1.87, O at 1.90, O at 2.21 Å", "other_minima": [{"uncorrected_energy_over_this_in_hse06_ev": 0.08, "unpaired_electrons": 0}, {"uncorrected_energy_over_this_in_hse06_ev": 0.78, "unpaired_electrons": 2, "carriers": "some trapped elsewhere in the film"}], "unpaired_electrons_tried_in_either_method": [0, 2], "starts": {"HSE06": 3, "r²SCAN": 16}, "largest_force_ev_per_angstrom": 0.03, "relaxed_positions_of_atoms_that_moved_over_0.15_angstrom": {"O2": [6.93, 8.64, 0.31], "O17": [4.27, 9.47, 0.32], "O19": [3.82, 9.0, 10.95], "O70": [5.16, 7.68, 2.38], "W97": [5.64, 9.09, 1.35], "Cu109": [4.08, 7.77, 12.34]}}, {"charge": "0", "unpaired_electrons": 1, "carriers": "some trapped elsewhere in the film", "formation_energy_in_r2scan_ev": 0.0, "bonds_of_the_added_Cu": "O at 1.87, O at 1.89, O at 2.22 Å", "atoms_with_most_spin": [{"atom": "W101", "spin": 0.28, "from_the_added_atom_angstrom": 8.6, "bonds": "O at 1.68, O at 1.85, O at 1.90, O at 1.95, O at 1.95 Å"}, {"atom": "W108", "spin": 0.22, "from_the_added_atom_angstrom": 8.8, "bonds": "O at 1.80, O at 1.84, O at 1.87, O at 1.88, O at 2.01, O at 2.16 Å"}, {"atom": "W103", "spin": 0.16, "from_the_added_atom_angstrom": 6.4, "bonds": "O at 1.68, O at 1.88, O at 1.92, O at 1.95, O at 1.97, O at 2.23 Å"}], "other_minima": [{"uncorrected_energy_over_this_in_hse06_ev": 0.06, "unpaired_electrons": 1}], "unpaired_electrons_tried_in_either_method": [1], "starts": {"HSE06": 3, "r²SCAN": 14}, "largest_force_ev_per_angstrom": 0.025, "relaxed_positions_of_atoms_that_moved_over_0.15_angstrom": {"O2": [6.93, 8.6, 0.25], "O17": [4.27, 9.46, 0.24], "O19": [3.83, 9.0, 10.94], "O24": [1.6, 2.14, 2.73], "O54": [3.47, 11.76, 10.98], "O60": [1.08, 11.84, 2.8], "O70": [5.14, 7.68, 2.32], "W97": [5.63, 9.07, 1.28], "W103": [5.44, 12.35, 2.63], "Cu109": [4.03, 7.72, 12.3]}}, {"charge": "−1", "unpaired_electrons": 2, "carriers": "some trapped elsewhere in the film", "lowest_of_the_charges_tried_at_fermi_levels": "above 3.47 eV", "formation_energy_in_r2scan_ev": 2.93, "correction_included_in_hse06_ev": -0.18, "bonds_of_the_added_Cu": "O at 1.85, O at 1.87, O at 2.31 Å", "atoms_with_most_spin": [{"atom": "W100", "spin": 0.53, "from_the_added_atom_angstrom": 3.5, "bonds": "O at 1.72, O at 1.93, O at 1.95, O at 1.96, O at 2.04, O at 2.17 Å"}, {"atom": "W101", "spin": 0.45, "from_the_added_atom_angstrom": 8.6, "bonds": "O at 1.68, O at 1.89, O at 1.93, O at 1.94, O at 1.96 Å"}, {"atom": "W83", "spin": 0.13, "from_the_added_atom_angstrom": 5.5, "bonds": "O at 1.68, O at 1.82, O at 1.92, O at 1.95, O at 1.95 Å"}, {"atom": "W108", "spin": 0.13, "from_the_added_atom_angstrom": 8.8, "bonds": "O at 1.78, O at 1.84, O at 1.86, O at 1.87, O at 2.03, O at 2.18 Å"}], "other_minima": [{"uncorrected_energy_over_this_in_hse06_ev": 0.3, "unpaired_electrons": 0}], "unpaired_electrons_tried_in_either_method": [0, 2], "starts": {"HSE06": 7, "r²SCAN": 15}, "largest_force_ev_per_angstrom": 0.035, "relaxed_positions_of_atoms_that_moved_over_0.15_angstrom": {"O1": [3.1, 6.16, 3.43], "O2": [6.95, 8.56, 0.27], "O17": [4.31, 9.46, 0.25], "O19": [3.78, 8.92, 10.91], "O21": [5.63, 5.14, 2.86], "O24": [1.61, 2.08, 2.75], "O31": [4.78, 12.33, 0.85], "O36": [6.12, 10.51, 2.26], "O37": [5.69, 4.51, 7.65], "O50": [3.8, 4.27, 1.49], "O53": [7.74, 12.07, 13.5], "O54": [3.48, 11.78, 10.99], "O56": [1.35, 12.32, 12.36], "O60": [1.13, 11.84, 2.78], "O69": [6.84, 13.22, 2.27], "O70": [5.14, 7.66, 2.33], "O71": [1.23, 5.16, 7.56], "O77": [-1.2, 4.8, 5.98], "O79": [-0.73, 3.17, 8.13], "W97": [5.65, 9.05, 1.29], "W103": [5.45, 12.33, 2.58], "W105": [0.15, 4.04, 6.64], "W107": [4.3, 5.94, 1.58], "Cu109": [3.93, 7.67, 12.27]}}]}